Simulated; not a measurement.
{"title": "Later ligand exchange, on hydroxylated α-Al₂O₃(0001), with 15.3 bridging OH per nm²: first AlMe₃ monomer binds at O–H and loses Me as CH₄; then the grafted group loses Me as CH₄ to another O–H; and in this step the grafted group loses Me as CH₄ to another O–H", "sort": "later ligand exchange", "process": "Steps of this sort occur in a precursor's half-cycle of atomic layer deposition. These molecules and this surface are one of many combinations that were calculated for comparison, and need not be a working process.", "equation": "O–H* + (O)₂AlMe* → (O)₃Al* + CH₄", "notation": "A star marks what is bound to the surface. The atoms before a grafted atom count the surface's hydrogens that its ligands have taken, and it may be bonded to more. Me is methyl.", "surface": "hydroxylated α-Al₂O₃(0001), with 15.3 bridging OH per nm², carrying the product of O–H* + AlMe₃ → O–AlMe₂* + CH₄, and then of O–H* + O–AlMe₂* → (O)₂AlMe* + CH₄. Its Al atom is bonded to two O and one OH of the face's own", "molecules": ["AlMe₃, trimethylaluminium (TMA)", "CH₄, methane"], "series": [{"series": "on several surfaces: first AlMe₃ monomer binds at X–H and loses Me as CH₄; then the grafted group loses Me as CH₄ to another X–H; and in this step the grafted group loses Me as CH₄ to another X–H", "what_changes": "the surface", "here": "hydroxylated α-Al₂O₃(0001), with 15.3 bridging OH per nm²"}, {"series": "on hydroxylated α-Al₂O₃(0001), with 15.3 bridging OH per nm²: first MMe₃ binds at O–H and loses Me as CH₄; then the grafted group loses Me as CH₄ to another O–H; and in this step the grafted group loses Me as CH₄ to another O–H", "what_changes": "the central atom M", "here": "Al"}, {"series": "on hydroxylated α-Al₂O₃(0001), with 15.3 bridging OH per nm²: first AlL₃ binds at O–H and loses L as HL; then the grafted group loses L as HL to another O–H; and in this step the grafted group loses L as HL to another O–H", "what_changes": "the ligand L", "here": "Me"}, {"series": "on hydroxylated α-Al₂O₃(0001), with 15.3 bridging OH per nm²: AlMe₃ monomer loses one Me after another, the first as it arrives from the gas", "what_changes": "the number of ligands already lost", "here": 2}], "method": {"slab": "The slab was cut from the bulk crystal, with 4 Al–O₃–Al layers, of which the lowest is held. Each outer Al was replaced by three H. Its back is bare and relaxed. The cell has r²SCAN+rVV10's own lattice constants. For this record DFT relaxed all but the 35 held atoms of the slab's 157 (Al₅₀CH₂₂O₈₄), in a periodic cell of 12.58 by 12.58 Å at 120° (1.37 nm²) that is 22.5 Å high.", "dft": "Plane-wave PAW DFT in our DFT code, with a cutoff of 540 eV (around which the plane waves fade out), the Γ point alone, Gaussian smearing of 0.01 eV and a dipole correction. Each gas is one molecule in a box, at the same cutoff. Structures were converged on r²SCAN+rVV10's own forces, to 0.03 eV/Å unless a doubt says otherwise, by our optimiser, in which a learned potential only chooses the next point. Each energy is then a single point with a search for lower electronic states, magnetic ones included. The values in HSE06-D3(BJ), rev-vdW-DF2, RPBE and ωB97M-V are such single points on r²SCAN+rVV10's structures, and not those methods' own minima or saddles. RPBE has no dispersion term, so can put a state that dispersion binds, as it does a large adsorbed molecule, far too high.", "search": "Paths were searched with the potential PET-MAD (PET-MAD-S 1.6, learned from r²SCAN without spin), with D3(BJ) added. From 9 choices of reacting atoms it relaxed 198 poses with the bonds half made, tried to climb from 32 of them to saddles, and drove the bonds from 20 other starts, and found 40 paths, repeats included. The choices were of these sorts: at an OH bonded to three Al, with that group's own hydrogen; at an OH bonded to two Al, with that group's own hydrogen; at an OH bonded to three Al, with the proton of a neighbour, an OH bonded to two Al; at an OH bonded to two Al, with the proton of a neighbour, an OH bonded to two Al. A second learned potential made 147 further searches for saddles. The path that is given began as the second potential's proposal. 4 of the lowest paths were then tried in DFT. The record gives one that runs downhill from the gas if there is one, and otherwise the lowest, preferring those without side reactions. Each saddle has a negative curvature in DFT, and was followed down on both sides. A lower path, or another reaction altogether, may exist.", "zero_point_terms": "They are harmonic, from the vibrations of 11 atoms at and around the reacting bonds, with all the others held. Each is for r²SCAN+rVV10's own states, and needn't suit a method whose value is between others."}, "known_errors": ["This sort of step missed our check against measurements. Against 4 measured apparent activation energies, of silanes with silica's OH and of water with Al–CH₃, with zero-point terms added, r²SCAN+rVV10 was off by 0.27 eV on average (31% of their mean size), and too low in 2. On the same structures the error was 0.26 eV (30%) in HSE06-D3(BJ), 0.28 eV (33%) in rev-vdW-DF2, 0.48 eV (56%) in RPBE. Of 5 differences over 0.3 eV between those cases, r²SCAN+rVV10 had the right sign in 3, and was off by 0.45 eV (55%) on average. One reference was measured in supercritical CO₂, and one is our slope through two measured rates. No barrier of a metal precursor, or on a nitride, was checked. As a rough test of energies, one molecule's ligand exchanges in r²SCAN+rVV10 released this share of a whole cycle's measured heat, which includes the film's condensation: 72% for Al₂O₃.", "In 97 random steps of this kind, searched with one potential, a second search with twice the tries found a path more than 0.1 eV lower, or one with no barrier, in 16, where barriers averaged 0.9 eV. Three slower ones hadn't ended, and neither search can find a mechanism that wasn't among its routes.", "On our structures, mostly of non-metals, VASP's single points repeated 133 of r²SCAN+rVV10's barriers to 0.008 eV on average (1% of their mean size), and 159 reaction energies to 0.012 eV (1%). A finer k-mesh moved such values by under 0.01 eV on average (under 1%), and by 0.17 eV at most.", "Energies are electronic ones, extrapolated to no smearing, with no zero-point, thermal or entropy terms and no spin–orbit coupling. They hold for this slab and coverage, and the slab's size wasn't varied for this case."], "reacting_bonds": {"site_and_mechanism": "at an OH bonded to three Al, with that group's own hydrogen", "bonds_to_form": ["H141–C154"], "bonds_to_break": ["O122–H141", "Al153–C154"]}, "outcome": "One saddle was found on the path.", "values": [{"quantity": "barrier", "definition": "The energy of the saddle less that of the surface before the step.", "eV": {"r²SCAN+rVV10": 1.04, "HSE06-D3(BJ)": 1.08, "rev-vdW-DF2": 1.02, "RPBE": 1.13, "ωB97M-V": 1.23}, "agreement": "The slab's 4 methods with dispersion span 0.21 eV, or 20% of r²SCAN+rVV10's value.", "zero_point_term_to_add_eV": {"r²SCAN+rVV10": -0.11}}, {"quantity": "reverse barrier", "definition": "The energy of the saddle less that of the path's end.", "eV": {"r²SCAN+rVV10": 1.1, "HSE06-D3(BJ)": 1.14, "rev-vdW-DF2": 1.09, "RPBE": 1.18, "ωB97M-V": 1.28}, "agreement": "The slab's 4 methods with dispersion span 0.19 eV, or 17% of r²SCAN+rVV10's value.", "zero_point_term_to_add_eV": {"r²SCAN+rVV10": -0.12}}, {"quantity": "reaction energy", "definition": "The energy of the products apart less that of the surface before the step. It's negative where the step releases energy. The surface after was relaxed from this path's end, and may not be in its lowest form.", "eV": {"r²SCAN+rVV10": 0.15, "HSE06-D3(BJ)": 0.11, "rev-vdW-DF2": 0.1, "RPBE": -0.16, "ωB97M-V": 0.16}, "agreement": "The slab's 4 methods with dispersion agree on the sign, and span 0.06 eV, or 40% of r²SCAN+rVV10's value. RPBE, without dispersion, has the opposite sign to r²SCAN+rVV10.", "zero_point_term_to_add_eV": {"r²SCAN+rVV10": -0.04}}, {"quantity": "reaction energy to the lowest product found", "definition": "The same equation's energy, to the lowest product of a separate search over sites and conformers, which a learned potential proposed and DFT relaxed. No path to that product was calculated. This case's series take this value. Its route or site, before it relaxed: at an OH bonded to three Al, with the proton of a neighbour, an OH bonded to two Al. In it O115 is bonded to H141, Al111 and Al101; O122 is bonded to Al153, Al108 and Al101; H141 is bonded to O115; Al153 is bonded to O122, O114, O133, O93, O79 and O86.", "eV": {"r²SCAN+rVV10": -0.01, "HSE06-D3(BJ)": -0.06, "rev-vdW-DF2": -0.04, "RPBE": -0.34, "ωB97M-V": 0.0}, "agreement": "The slab's 4 methods with dispersion span 0.06 eV."}, {"quantity": "reaction energy before anything leaves", "definition": "The energy of the path's end less that of the surface before the step.", "eV": {"r²SCAN+rVV10": -0.07, "HSE06-D3(BJ)": -0.06, "rev-vdW-DF2": -0.07, "RPBE": -0.05, "ωB97M-V": -0.05}, "agreement": "The slab's 4 methods with dispersion agree on the sign, and span 0.02 eV. RPBE, without dispersion, has the same sign as r²SCAN+rVV10.", "zero_point_term_to_add_eV": {"r²SCAN+rVV10": 0.0}}, {"quantity": "desorption energy of what leaves", "definition": "The energy of the products apart less that of the path's end. It includes the surface's relaxation afterwards, and no barrier to it was searched for.", "eV": {"r²SCAN+rVV10": 0.21, "HSE06-D3(BJ)": 0.17, "rev-vdW-DF2": 0.17, "RPBE": -0.11, "ωB97M-V": 0.22}, "agreement": "The slab's 4 methods with dispersion agree on the sign, and span 0.05 eV, or 24% of r²SCAN+rVV10's value. RPBE, without dispersion, has the opposite sign to r²SCAN+rVV10.", "zero_point_term_to_add_eV": {"r²SCAN+rVV10": -0.05}}], "rate_constants": {"about": "log₁₀ of rates in s⁻¹ over one saddle at one site, by harmonic transition-state theory. Each takes its method's energies, and r²SCAN+rVV10's quantum vibrations of the atoms that the zero-point terms cover, with those under 50 cm⁻¹ raised to that. The spread is that of the methods with dispersion. It isn't the whole error, since tunnelling, other paths, anharmonic motion and the other atoms' entropy are left out. None is given where a barrier is too low for the theory, or from a molecule that the method binds by under 3kT. They haven't been checked against measurements, and aren't rates of growth or etching.", "tables": [{"of": "From the surface before the step over the saddle.", "rates": [{"celsius": 100, "log10_per_second": {"r²SCAN+rVV10": 0.4, "HSE06-D3(BJ)": -0.2, "rev-vdW-DF2": 0.6, "RPBE": -0.9, "ωB97M-V": -2.2}, "spread_in_decades": 2.8}, {"celsius": 200, "log10_per_second": {"r²SCAN+rVV10": 3.0, "HSE06-D3(BJ)": 2.6, "rev-vdW-DF2": 3.3, "RPBE": 2.0, "ωB97M-V": 1.0}, "spread_in_decades": 2.3}, {"celsius": 300, "log10_per_second": {"r²SCAN+rVV10": 4.8, "HSE06-D3(BJ)": 4.4, "rev-vdW-DF2": 5.0, "RPBE": 4.0, "ωB97M-V": 3.1}, "spread_in_decades": 1.9}, {"celsius": 400, "log10_per_second": {"r²SCAN+rVV10": 6.0, "HSE06-D3(BJ)": 5.7, "rev-vdW-DF2": 6.2, "RPBE": 5.3, "ωB97M-V": 4.6}, "spread_in_decades": 1.6}]}, {"of": "Backwards from the path's end over the saddle. The molecule can desorb instead, so this doesn't rank gases by how readily they react.", "rates": [{"celsius": 100, "log10_per_second": {"r²SCAN+rVV10": -1.4, "HSE06-D3(BJ)": -1.9, "rev-vdW-DF2": -1.2, "RPBE": null, "ωB97M-V": -3.8}, "spread_in_decades": 2.6}, {"celsius": 200, "log10_per_second": {"r²SCAN+rVV10": 1.3, "HSE06-D3(BJ)": null, "rev-vdW-DF2": 1.5, "RPBE": null, "ωB97M-V": -0.5}}, {"celsius": 300, "log10_per_second": {"r²SCAN+rVV10": 3.2, "HSE06-D3(BJ)": null, "rev-vdW-DF2": null, "RPBE": null, "ωB97M-V": 1.6}}]}]}, "states": {"about": "All of these are r²SCAN+rVV10's, unless a key names another method. An atom's number is its place in the cell, and a bonded neighbour is any atom within about 1.3 times the sum of the covalent radii, which at a saddle can be a mere contact. Energies count from the surface before the step, with any arriving gas far away. An imaginary wavenumber is from DFT's curvature along a direction that the optimiser's model gave, so its size is a lower limit. Stiff vibrations are the harmonic ones above 1300 cm⁻¹, of the atoms around the reacting bonds alone. A slab's gap and edges are those of the whole thin slab at its k-points, surface states and underside included, so they aren't the material's own. Where a molecule has no bound empty level, its LUMO is a state of its box. The dipole is the whole cell's, and is positive where its positive end is on top.", "in_order": [{"state": "the surface before the step", "is": "a minimum", "energy_eV": 0.0, "lengths_Å": {"H141–C154": 2.86, "O122–H141": 0.97, "Al153–C154": 1.96}, "stiff_vibrations_per_cm": [1448, 1454, 2987, 3051, 3063, 3772], "bonded_neighbours_Å": {"O122": "H141 0.97, Al153 1.88, Al108 1.90, Al101 2.13", "H141": "O122 0.97", "Al153": "O114 1.73, O133 1.74, O122 1.88, C154 1.96", "C154": "H156 1.10, H155 1.10, H157 1.10, Al153 1.96"}, "bader_charges_e": {"O122": -1.5, "H141": 0.6, "Al153": 2.53, "C154": -0.7}, "gap_eV": {"r²SCAN+rVV10": 5.06, "HSE06-D3(BJ)": 5.75}, "band_edges_from_the_vacuum_eV": {"r²SCAN+rVV10": {"highest_filled": -5.89, "lowest_empty": -0.82}, "HSE06-D3(BJ)": {"highest_filled": -6.63, "lowest_empty": -0.88}}, "dipole_e_Å": 0.54}, {"state": "the path's start", "is": "a minimum", "energy_eV": 0.0, "lengths_Å": {"H141–C154": 2.84, "O122–H141": 0.97, "Al153–C154": 1.96}}, {"state": "the saddle", "is": "a saddle", "energy_eV": 1.04, "lengths_Å": {"H141–C154": 1.46, "O122–H141": 1.23, "Al153–C154": 2.11}, "angles_deg": {"O122–H141–C154": 152, "Al153–C154–H141": 55}, "imaginary_wavenumber_per_cm": 1279, "stiff_vibrations_per_cm": [1456, 1472, 1917, 2963, 3073, 3130], "bonded_neighbours_Å": {"O122": "H141 1.23, Al153 1.79, Al108 1.83, Al101 1.95", "H141": "O122 1.23, Al153 1.75", "Al153": "O114 1.71, O133 1.71, O122 1.79, H141 1.75, C154 2.11", "C154": "H155 1.09, H156 1.09, H157 1.10, Al153 2.11"}, "bader_charges_e": {"O122": -1.58, "H141": 0.46, "Al153": 2.55, "C154": -0.61}, "gap_eV": {"r²SCAN+rVV10": 5.14, "HSE06-D3(BJ)": 5.82}, "dipole_e_Å": 0.66}, {"state": "the path's end", "is": "a minimum", "energy_eV": -0.07, "lengths_Å": {"H141–C154": 1.09, "O122–H141": 2.58, "Al153–C154": 2.68}, "stiff_vibrations_per_cm": [1346, 1359, 1563, 1591, 2983, 3083, 3121, 3164], "bonded_neighbours_Å": {"O122": "Al153 1.69, Al108 1.79, Al101 1.90", "H141": "C154 1.09", "Al153": "O122 1.69, O114 1.69, O133 1.70", "C154": "H156 1.09, H155 1.09, H141 1.09, H157 1.10"}, "bader_charges_e": {"O122": -1.71, "H141": 0.02, "Al153": 2.55, "C154": -0.06}, "gap_eV": {"r²SCAN+rVV10": 5.12, "HSE06-D3(BJ)": 5.78}, "dipole_e_Å": 0.79}, {"state": "the surface after the step", "is": "a minimum", "bonded_neighbours_Å": {"O122": "Al153 1.70, Al108 1.79, Al101 1.88", "Al153": "O122 1.70, O114 1.71, O133 1.71, Al72 2.85"}, "bader_charges_e": {"O122": -1.71, "Al153": 2.56}, "gap_eV": {"r²SCAN+rVV10": 5.4, "HSE06-D3(BJ)": 6.15}, "band_edges_from_the_vacuum_eV": {"r²SCAN+rVV10": {"highest_filled": -6.14, "lowest_empty": -0.75}, "HSE06-D3(BJ)": {"highest_filled": -6.9, "lowest_empty": -0.75}}, "dipole_e_Å": 0.4, "other_bonds_since_the_reactants": "Al72–Al153 formed"}, {"state": "the leaving gas", "is": "a molecule of CH₄", "lengths_Å": {"H141–C154": 1.09}, "bonded_neighbours_Å": {"H141": "C154 1.09", "C154": "H141 1.09, H156 1.09, H155 1.09, H157 1.09"}, "bader_charges_e": {"H141": -0.01, "C154": 0.02}, "homo_lumo_gap_eV": {"r²SCAN+rVV10": 9.74, "HSE06-D3(BJ)": 10.18}}]}, "structures": {"about": "Positions in Å of the reacting groups and the atoms that hold them, with the vacuum along +z. The slab is periodic in its plane, so two bonded atoms may be printed a cell apart. The minima and saddles are r²SCAN+rVV10's.", "the path's start": "Al101 0.96 9.88 11.32; Al108 -1.80 9.35 11.68; O114 1.48 6.67 12.57; O122 -0.27 8.89 12.68; O133 -1.30 6.22 12.59; H141 -0.27 9.48 13.44; Al153 -0.01 7.14 13.32; C154 -0.01 7.32 15.27; H155 -0.96 7.73 15.64; H156 0.79 7.99 15.62; H157 0.14 6.37 15.79", "the saddle": "Al101 0.93 9.88 11.37; Al108 -1.78 9.37 11.71; O114 1.53 6.66 12.61; O122 -0.25 8.92 12.60; O133 -1.31 6.19 12.63; H141 -0.20 8.79 13.82; Al153 -0.02 7.22 13.07; C154 -0.09 7.98 15.03; H155 -1.03 8.26 15.50; H156 0.74 8.51 15.49; H157 0.06 6.92 15.31", "the path's end": "Al101 0.91 9.87 11.41; Al108 -1.76 9.38 11.74; O114 1.55 6.67 12.61; O122 -0.25 8.95 12.60; O133 -1.32 6.20 12.63; H141 0.64 8.16 14.90; Al153 -0.02 7.28 12.80; C154 0.26 7.31 15.47; H155 -0.16 7.69 16.39; H156 1.07 6.61 15.66; H157 -0.56 6.78 14.96"}, "run_times": ["search for the lowest product with the learned potential PET-MAD and D3(BJ), 3 runs (157 to 167 atoms): 221 to 655 s each on 16 vCPUs (AMD EPYC, Intel Xeon).", "first guesses at the step's saddles with the learned potential PET-MAD and D3(BJ), 3 runs (157 to 167 atoms): 541 to 844 s each on 16 vCPUs (AMD EPYC, Intel Xeon).", "relaxations with a learned potential, and not DFT, 3 runs (152 to 162 atoms): 10 to 44 s each on one shared H100.", "checks of the proposed structures with the learned potential PET-MAD and D3(BJ), 4 runs (157 to 167 atoms): 36 to 90 s each on 8 vCPUs (AMD EPYC, Intel Xeon).", "r²SCAN+rVV10 relaxation in our DFT code, with the learned potential PET-MAD choosing the steps, 20 runs (152 to 162 atoms): 33 to 210 s each on 16 vCPUs (AMD EPYC, Intel Xeon).", "r²SCAN+rVV10 single point in our DFT code, with a search for lower electronic states, 25 runs (152 to 162 atoms): 41 to 532 s each on 16 vCPUs (AMD EPYC, Intel Xeon).", "r²SCAN+rVV10 relaxation of a molecule in our DFT code, with the learned potential PET-MAD choosing the steps, 3 runs (5 to 13 atoms): 13 to 27 s each on 8 vCPUs (AMD EPYC).", "r²SCAN+rVV10 single point of a molecule in our DFT code, with a search for lower electronic states, 3 runs (5 to 13 atoms): 15 to 34 s each on 8 vCPUs (AMD EPYC).", "relaxations with the learned potential PET-MAD and D3(BJ), 3 runs (152 to 162 atoms): 53 to 419 s each on 16 vCPUs (AMD EPYC, Intel Xeon).", "search for the step's paths with the learned potential PET-MAD and D3(BJ) (157 atoms): 6,156 s on 16 vCPUs (AMD EPYC).", "searches for saddles and their ends with a learned potential, and not DFT, 3 runs (157 atoms): 15 to 179 s each on one shared H100.", "turning groups about their bonds, with no energies: 4 s on 4 vCPUs (Intel Xeon).", "r²SCAN+rVV10 search for saddles and their ends in our DFT code, with the learned potential PET-MAD choosing the steps (157 atoms): 2,623 s on 16 vCPUs (Intel Xeon).", "rev-vdW-DF2 single point in our DFT code, with a search for lower electronic states, 2 runs (152 to 157 atoms): 38 to 109 s each on 16 vCPUs (AMD EPYC, Intel Xeon).", "RPBE single point in our DFT code, with a search for lower electronic states, 2 runs (152 to 157 atoms): 26 to 68 s each on 16 vCPUs (AMD EPYC, Intel Xeon).", "HSE06-D3(BJ) single point in our DFT code, with a search for lower electronic states, 2 runs (152 to 157 atoms): 221 to 284 s each on 16 vCPUs (Intel Xeon).", "ωB97M-V single point in our DFT code, with a search for lower electronic states, 2 runs (152 to 157 atoms): 24 to 27 s each on one H100.", "rev-vdW-DF2 single point of a molecule in our DFT code, with a search for lower electronic states (5 atoms): 13 s on 8 vCPUs (AMD EPYC).", "RPBE single point of a molecule in our DFT code, with a search for lower electronic states (5 atoms): 9 s on 8 vCPUs (AMD EPYC).", "HSE06-D3(BJ) single point of a molecule in our DFT code, with a search for lower electronic states (5 atoms): 17 s on 8 vCPUs (AMD EPYC).", "ωB97M-V single point of a molecule in our DFT code, with a search for lower electronic states (5 atoms): 36 s on 8 vCPUs (AMD EPYC).", "rev-vdW-DF2 single points on 3 structures in our DFT code, with a search for lower electronic states (157 atoms): 190 s on 16 vCPUs (AMD EPYC).", "RPBE single points on 3 structures in our DFT code, with a search for lower electronic states (157 atoms): 67 s on 16 vCPUs (AMD EPYC).", "HSE06-D3(BJ) single points on 3 structures in our DFT code, with a search for lower electronic states (157 atoms): 1,330 s on 16 vCPUs (Intel Xeon).", "ωB97M-V single points on 3 structures in our DFT code, with a search for lower electronic states (157 atoms): 2,052 s on 16 vCPUs (Intel Xeon).", "r²SCAN+rVV10 force constants by finite differences in our DFT code, 4 runs (152 to 157 atoms): 189 to 797 s each on 16 vCPUs (AMD EPYC, Intel Xeon).", "r²SCAN+rVV10 force constants by finite differences in our DFT code (5 atoms): 66 s on 8 vCPUs (AMD EPYC)."]}